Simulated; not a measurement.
{"formula": "LiOH·H2O", "space_group": "C2/m", "property": "band gap under pressure", "method": {"name": "r²SCAN+rVV10, from cells of slightly less and more volume with the shape and atoms relaxed, at 0 K", "program": "dft", "known_error": "In our tests of r²SCAN on nine mostly stiff crystals without moments, the gap's dE/d ln V was on average 1.0 eV from the measured one and its dE/dP 7 meV per GPa, though a soft crystal's error per GPa can be many times that."}, "notes": ["Its molecules, chains or layers are only weakly bound to one another, so the modulus, and any slope per GPa, is rough.", "The remaining notes are on the crystal's structure and ground state.", "The gap in r²SCAN+rVV10 is typically 20 to 30% too narrow, by our tests."], "caution": "The crystal's structure or ground state is in some doubt; see the notes after the results.", "values": {"gap_slope_with_pressure_meV_per_GPa": 120, "gap_slope_with_log_volume_eV": -4.38, "least_direct_gap_slope_with_log_volume_eV": -4.65, "hydrostatic_bulk_modulus_GPa": 36.4}, "structure": {"cell": {"a": 7.25, "b": 8.208, "c": 3.127, "beta": 109.18}, "sites": [["Li", "4g", 0, 0.1524, 0], ["O", "4h", 0, 0.2934, 0.5], ["O", "4i", 0.2158, 0, 0.0976], ["H", "4i", 0.2396, 0, 0.8108], ["H", "8j", 0.1127, 0.3686, 0.6457]], "relaxed_in": "r²SCAN+rVV10", "starting_structure": "a measured one from the Crystallography Open Database"}, "ground_state": {"method": "r²SCAN+rVV10", "program": "dft", "energy_above_hull_meV_per_atom": 0, "band_gap_eV": 5.47, "magnetic_order": "none"}, "notes_on_the_results": {"notes": ["With 2% less and more volume (steps of 0.02 in ln V), and the shape and atoms relaxed, the pressure changes by +0.76 and −0.70 GPa, which is a bulk modulus of 36.4 GPa. Each 1% of volume changes a by 0.54%, b by 0.14% and c by 0.47%, and the angles too.", "The r²SCAN+rVV10 gap changes by +90 meV when squeezed and by −86 meV when stretched, so dE/d ln V is −4.38 eV and dE/dP is 120.3 meV per GPa.", "The least direct gap changes by +95 meV when squeezed and by −92 meV when stretched, so its dE/d ln V is −4.65 eV and its dE/dP is 127.7 meV per GPa.", "The remaining notes are on the crystal's structure and ground state.", "Learned potentials relaxed some other structures of this formula and put them higher, and DFT didn't calculate them, so one may still be lower."]}, "run_times": {"this_property": ["r²SCAN+rVV10 relaxation in a fixed cell, 9 runs (12 atoms, 432 k-points): from 6 s (1 step) to 15 s (5 steps) on 16 vCPUs, summing to 85 s.", "r²SCAN+rVV10 single point with band energies, 3 runs (12 atoms): from 9 s (112 k-points, bands at 104 k-points) to 9 s (105 k-points, bands at 96 k-points) on 4 vCPUs (AMD EPYC), summing to 27 s.", "Together these used 24 vCPU-minutes."]}}